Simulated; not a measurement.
{"formula": "BaSn5", "space_group": "P6/mmm", "property": "relaxed structure and ground state", "method": {"name": "B3LYP", "program": "dft", "in_general": "The crystal is relaxed with density functional theory in a plane-wave PAW code, using B3LYP, a hybrid functional that was fitted to molecules, with a fifth of exact exchange, with spin. DFT starts from a learned potential's guess (PET-MAD or PET-OMat) where that lies near the starting structure, and from the starting structure too where the guess goes far. A few collinear magnetic orders are tried wherever a moment survives, and the relaxation keeps the starting symmetry unless such an order lowers it. All this is at 0 K, for perfectly ordered crystals, without zero-point energy, spin–orbit coupling, a Hubbard U or long-range dispersion forces. Here r²SCAN relaxes each crystal first and searches its magnetic orders. B3LYP then relaxes it again on a coarser k-mesh, and its energy is corrected to the usual mesh by the change that r²SCAN shows between the two. In HSE06, where we tested it, that leaves an error of about 2 meV per atom in an insulator, and up to 20 in a metal. Where both functionals give a crystal no moments and a gap of over 0.15 eV, and r²SCAN shows that the coarser mesh displaces its structure, that is corrected in the same way."}, "notes": ["B3LYP began from r²SCAN's result, and ran on a coarser k-mesh. Its energy is corrected to the usual mesh by the change that r²SCAN shows between the two, which in a metal leaves it uncertain by 5 to 20 meV per atom."], "values": {"volume_Å3_per_atom": 32.23, "density_g_per_cm3": 6.28, "formation_energy_eV_per_atom": -0.13, "band_gap_eV": 0.0, "magnetic_order": "none"}, "structure": {"cell": {"a": 5.492, "c": 7.405}, "sites": [["Ba", "1a", 0, 0, 0], ["Sn", "1b", 0, 0, 0.5], ["Sn", "4h", "1/3", "2/3", 0.2957]], "relaxed_in": "B3LYP", "starting_structure": "a calculated one from the Materials Project", "before_relaxation": {"space_group": "P6/mmm", "cell": {"a": 5.387, "c": 7.313}, "sites": [["Ba", "1a", 0, 0, 0], ["Sn", "1b", 0, 0, 0.5], ["Sn", "4h", "1/3", "2/3", 0.296]]}}, "notes_on_the_results": {"notes": ["Relaxed BaSn₅: space group P6/mmm, 6 atoms in the primitive cell, 32.23 Å³ per atom, 6.28 g/cm³", "Neighbours: Ba has 14 Sn (2 at 3.70 and 12 at 3.85 Å). Sn1 has 12 Sn at 3.51 Å and 2 Ba at 3.70 Å. Sn2 has 7 Sn (1 at 3.02, 3 at 3.17 and 3 at 3.51 Å) and 3 Ba at 3.85 Å.", "Formation energy: −0.130 eV per atom, from bcc Ba (space group Im-3m) and grey Sn (space group Fd-3m).", "Magnetism: no moments.", "r²SCAN had relaxed the crystal to 30.39 Å³ per atom.", "Band gap (B3LYP): none, so it is a metal."]}, "run_times": {"this_calculation": ["r²SCAN single point, 6 runs (6 atoms): from 6 s (245 k-points, light settings) to 11 s (567 k-points) on 4 vCPUs, summing to 49 s.", "r²SCAN relaxation (6 atoms, 245 k-points, 5 steps): 9 s on 4 vCPUs (AMD EPYC).", "r²SCAN relaxation (6 atoms, 567 k-points, 5 steps): 6 s on 16 vCPUs (AMD EPYC).", "B3LYP relaxation (6 atoms, 100 k-points, 5 steps): 1.7 min on 16 vCPUs (AMD EPYC).", "Together these used 33 vCPU-minutes."]}}